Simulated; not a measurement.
{"formula": "Sc3Co2Si3", "space_group": "Cmcm", "property": "phonon spectrum", "method": {"name": "harmonic phonons by finite displacements in r²SCAN", "program": "The DFT code for the forces and phonopy 4.13 for the interpolation, with our own scripts for the force constants and sums", "known_error": "In our tests on crystals that r²SCAN makes magnetic metals, the highest optical frequency at Γ, without any longitudinal shift, was typically 4% from the measured one and at worst 19% (12 crystals), but it gave a stable ferromagnet (hcp Co) a large imaginary mode in two programs."}, "notes": ["The force constants are from frozen waves at 14 distinct wavevectors, on a superlattice that is at least 15 Å across.", "The k-mesh stands for a supercell 39 Å across, and not the 48 or more that we aim at in a metal, to keep within our limits on one calculation's memory and time.", "The electrons are smeared by 0.15 eV, which weakens any anomaly that comes from the Fermi surface.", "The sums over the modes are given whether or not the crystal survives to each temperature, and leave out anharmonicity, thermal expansion, the electrons' part and the spins' part.", "The k-points can move a metal's low modes far: in our tests a denser mesh raised one by half in one metal, and made a large imaginary one real in another.", "The spectrum is that of this magnetic state, and weak moments that the real metal lacks could hide an instability.", "An instability that the Fermi surface causes between the calculated wavevectors could be missed, as could a weak one to a uniform strain.", "The Debye temperature is that of a Debye spectrum with the same mean frequency, and can lie far from the usual one, which rests on the sound waves.", "The dispersion's lines are in the reciprocal axes of the conventional cell, and run from Γ up to the wave that doubles the primitive cell. A point with * is interpolated, which is least sure for the lowest branches, and can make a real mode imaginary.", "Wavevectors q are in the reciprocal axes of the conventional cell. After ≡ comes the shortest equivalent one.", "The remaining notes are on the crystal's structure and ground state.", "r²SCAN puts the magnetic metals Cr, Fe and Co too low in energy beside many of their compounds, so one that has been made can seem unstable, most of all where that element is among its competing phases.", "r²SCAN can give a metal moments that are too large, or that the real one lacks, and can choose the wrong order."], "caution": "The crystal's structure or ground state is in some doubt; see the notes after the results.", "structure": {"cell": {"a": 3.945, "b": 9.818, "c": 12.856}, "sites": [["Sc", "4c", 0, 0.14, 0.25], ["Sc", "8f", 0, 0.4189, 0.1121], ["Co", "8f", 0, 0.2874, 0.5843], ["Si", "4c", 0, 0.8347, 0.25], ["Si", "8f", 0, 0.1153, 0.0404]], "relaxed_in": "r²SCAN", "starting_structure": "a calculated one from the Materials Project"}, "values": {"has_imaginary_modes": false, "highest_frequency_cm-1": 414, "optical_frequencies_at_gamma_cm-1": [90, 91, 119, 119, 145, 145, 150, 162, 162, 164, 171, 173, 180, 188, 190, 207, 211, 212, 214, 215, 219, 231, 231, 232, 232, 237, 253, 311, 314, 316, 318, 322, 327, 336, 339, 343, 346, 351, 358, 368, 382, 401, 403, 410, 410], "frequencies_at_zone_boundary_cm-1": {"q = (0, 0, 1/2)": [54, 54, 55, 55, 92, 92, 137, 137, 145, 145, 160, 160, 163, 163, 176, 176, 197, 197, 205, 205, 217, 217, 218, 218, 229, 229, 232, 232, 249, 249, 313, 313, 316, 316, 323, 323, 339, 339, 341, 341, 354, 354, 377, 377, 402, 402, 410, 410], "q = (1/2, 1/2, 0)": [109, 113, 127, 139, 140, 152, 154, 158, 162, 171, 177, 182, 183, 183, 185, 192, 192, 196, 199, 207, 210, 214, 220, 222, 226, 228, 231, 240, 247, 248, 306, 307, 316, 316, 319, 324, 334, 341, 345, 351, 352, 367, 368, 380, 397, 397, 412, 414], "q = (1, 0, 0) ≡ (0, 1, 0)": [109, 117, 133, 134, 136, 139, 139, 148, 152, 153, 160, 170, 174, 177, 182, 183, 188, 195, 196, 203, 208, 209, 210, 214, 223, 232, 234, 236, 248, 270, 299, 303, 305, 306, 325, 328, 329, 339, 339, 343, 353, 363, 371, 379, 400, 400, 407, 409], "q = (1/2, 1/2, 1/2)": [110, 110, 133, 133, 147, 147, 156, 156, 172, 172, 175, 175, 182, 182, 187, 187, 195, 195, 198, 198, 211, 211, 219, 219, 231, 231, 237, 237, 251, 251, 308, 308, 315, 315, 318, 318, 337, 337, 351, 351, 356, 356, 376, 376, 397, 397, 413, 413], "q = (1, 0, 1/2) ≡ (0, 1, 1/2)": [123, 123, 131, 131, 135, 135, 138, 138, 158, 158, 160, 160, 168, 168, 187, 187, 197, 197, 201, 201, 204, 204, 216, 216, 226, 226, 229, 229, 264, 264, 302, 302, 304, 304, 326, 326, 336, 336, 339, 339, 359, 359, 376, 376, 400, 400, 408, 408]}, "dispersion_cm-1": {"(ζ, 0, 0)": {"ζ = 0": [0, 0, 0, 90, 91, 119, 119, 145, 145, 150, 162, 162, 164, 171, 173, 180, 188, 190, 207, 211, 212, 214, 215, 219, 231, 231, 232, 232, 237, 253, 311, 314, 316, 318, 322, 327, 336, 339, 343, 346, 351, 358, 368, 382, 401, 403, 410, 410], "ζ = 1/2": [109, 112, 128, 141, 148, 151, 153, 163, 165, 170, 172, 174, 181, 182, 190, 192, 193, 194, 196, 199, 213, 218, 220, 220, 225, 226, 236, 239, 242, 251, 305, 308, 317, 319, 320, 323, 333, 340, 346, 351, 351, 366, 368, 380, 399, 399, 411, 412], "ζ = 1": [109, 117, 133, 134, 136, 139, 139, 148, 152, 153, 160, 170, 174, 177, 182, 183, 188, 195, 196, 203, 208, 209, 210, 214, 223, 232, 234, 236, 248, 270, 299, 303, 305, 306, 325, 328, 329, 339, 339, 343, 353, 363, 371, 379, 400, 400, 407, 409]}, "(0, ζ, 0)": {"ζ = 0": [0, 0, 0, 90, 91, 119, 119, 145, 145, 150, 162, 162, 164, 171, 173, 180, 188, 190, 207, 211, 212, 214, 215, 219, 231, 231, 232, 232, 237, 253, 311, 314, 316, 318, 322, 327, 336, 339, 343, 346, 351, 358, 368, 382, 401, 403, 410, 410], "ζ = 1/2": [69, 76, 110, 111, 112, 122, 134, 146, 151, 157, 159, 160, 170, 175, 176, 185, 191, 195, 201, 206, 208, 212, 212, 216, 226, 232, 234, 235, 236, 261, 308, 312, 312, 314, 323, 330, 333, 339, 342, 344, 348, 362, 365, 380, 400, 402, 409, 410], "ζ = 1": [109, 117, 133, 134, 136, 139, 139, 148, 152, 153, 160, 170, 174, 177, 182, 183, 188, 195, 196, 203, 208, 209, 210, 214, 223, 232, 234, 236, 248, 270, 299, 303, 305, 306, 325, 328, 329, 339, 339, 343, 353, 363, 371, 379, 400, 400, 407, 409]}, "(0, 0, ζ)": {"ζ = 0": [0, 0, 0, 90, 91, 119, 119, 145, 145, 150, 162, 162, 164, 171, 173, 180, 188, 190, 207, 211, 212, 214, 215, 219, 231, 231, 232, 232, 237, 253, 311, 314, 316, 318, 322, 327, 336, 339, 343, 346, 351, 358, 368, 382, 401, 403, 410, 410], "ζ = 1/4*": [28, 28, 47, 78, 79, 127, 128, 130, 143, 152, 159, 162, 164, 168, 170, 179, 192, 196, 206, 208, 214, 215, 218, 219, 230, 230, 232, 232, 242, 252, 312, 314, 314, 319, 322, 326, 337, 340, 343, 343, 352, 357, 371, 381, 401, 403, 410, 410], "ζ = 1/2": [54, 54, 55, 55, 92, 92, 137, 137, 145, 145, 160, 160, 163, 163, 176, 176, 197, 197, 205, 205, 217, 217, 218, 218, 229, 229, 232, 232, 249, 249, 313, 313, 316, 316, 323, 323, 339, 339, 341, 341, 354, 354, 377, 377, 402, 402, 410, 410]}}, "density_of_states": {"bin_width_cm-1": 25, "percent_of_modes": [0, 0, 1, 1, 5, 8, 11, 14, 11, 10, 2, 0, 11, 10, 6, 3, 7]}, "mean_frequency_cm-1": 245, "mean_frequency_by_element_cm-1": {"Sc": 209, "Co": 197, "Si": 314}, "debye_temperature_of_the_mean_frequency_K": 471, "widest_gap_cm-1": 29, "branch_groups": [{"branches": 30, "range_cm-1": [0, 270], "kinetic_energy_percent": {"Sc": 53, "Co": 35, "Si": 12}}, {"branches": 14, "range_cm-1": [299, 382], "kinetic_energy_percent": {"Si": 79, "Sc": 14}}, {"branches": 4, "range_cm-1": [397, 414], "kinetic_energy_percent": {"Si": 83, "Co": 13}}], "zero_point_energy_meV_per_atom": 45.6, "vibrational_free_energy_meV_per_atom": {"50 K": 46, "100 K": 44, "200 K": 33, "298 K": 12, "600 K": -92, "1000 K": -287}, "vibrational_entropy_J_per_K_mol_atoms": {"50 K": 0.9, "100 K": 5.4, "200 K": 15.9, "298 K": 24.2, "600 K": 40.5, "1000 K": 53.0}, "isochoric_heat_capacity_J_per_K_mol_atoms": {"50 K": 2.9, "100 K": 10.7, "200 K": 19.1, "298 K": 22.0, "600 K": 24.1, "1000 K": 24.7}, "isochoric_specific_heat_at_298_K_J_per_g_K": 0.522, "mean_on_site_force_constant_N_per_m": {"Sc": 127, "Co": 153, "Si": 175}, "rms_displacement_along_one_axis_at_298_K_Å": {"Sc": 0.074, "Co": 0.07, "Si": 0.07}, "rms_displacement_along_one_axis_at_0_K_Å": {"Sc": 0.045, "Co": 0.041, "Si": 0.047}, "rms_displacement_by_axis_at_298_K_Å": {"Sc": {"a": 0.079, "b": 0.075, "c": 0.067}, "Co": {"a": 0.065, "b": 0.071, "c": 0.074}, "Si": {"a": 0.065, "b": 0.075, "c": 0.07}}}, "ground_state": {"method": "r²SCAN", "program": "dft", "energy_above_hull_meV_per_atom": 5, "magnetic_order": "antiferromagnetic", "kind_of_order_is_decided_in_this_method": false}, "notes_on_the_results": {"notes": ["The zone's boundary is listed only where a wave doubles the cell. The softest mode there has 38% of its kinetic energy on Co, 37% on Sc and 25% on Si, and moves the atoms mostly along b.", "The forces are those of its calculated antiferromagnetic order at 0 K.", "The remaining notes are on the crystal's structure and ground state.", "The magnetic order is undecided, since the lowest states are too close to rank with confidence."]}, "run_times": {"this_property": ["r²SCAN single point, 95 runs (spin-polarised): from 61 s (32 atoms, 96 k-points) to 12 min (64 atoms, 48 k-points) on 16 vCPUs, summing to 6.1 h.", "r²SCAN single point, 50 runs (128 atoms, 24 k-points, spin-polarised): 2.5 to 11 min each on 32 vCPUs, summing to 4.8 h.", "phonopy, phonon spectrum and thermal properties from given force constants (16 atoms): 2 s on 4 vCPUs (AMD EPYC).", "phonopy, phonon density of states from given force constants (16 atoms): 2 s on 4 vCPUs (AMD EPYC).", "phonopy, phonon dispersion from given force constants (16 atoms): 2 s on 4 vCPUs (AMD EPYC).", "Together these used 250 vCPU-hours."]}}